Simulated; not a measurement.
{"formula": "Mg2ZnAsN", "space_group": "P4/mmm", "property": "spin–orbit splittings at the band edges", "method": {"name": "r²SCAN with spin–orbit coupling", "program": "dft", "known_error": "In our tests on 11 semiconductors with no atom heavier than tellurium, r²SCAN's split-off energies were typically 5% under the measured ones (in Carrier and Wei, arXiv:cond-mat/0403409), while its gaps are usually too narrow, and its spin splittings have had only one test against measurement (Sakano et al., arXiv:1205.3005)."}, "notes": ["The bands, and so the gap, were made self-consistent with spin–orbit coupling, with no atom moved.", "The crystal has an inversion, which with time reversal keeps every level twofold, so no band's spins are split."], "caution": "The crystal's structure or ground state is in some doubt; see the notes after the results.", "values": {"r²SCAN_gap_without_the_coupling_eV": 0.22, "r²SCAN_gap_with_the_coupling_eV": 0.22, "valence_top_at": "Γ", "conduction_bottom_at": "M", "valence_spin_splitting_meV": 0, "valence_spin_splitting_coefficient_α_eV_Å": 0, "conduction_spin_splitting_meV": 0, "conduction_spin_splitting_coefficient_α_eV_Å": 0}, "structure": {"cell": {"a": 4.254, "c": 4.004}, "sites": [["Mg", "2e", 0, 0.5, 0.5], ["Zn", "1a", 0, 0, 0], ["As", "1c", 0.5, 0.5, 0], ["N", "1b", 0, 0, 0.5]], "relaxed_in": "r²SCAN", "starting_structure": "a calculated one from the Alexandria database"}, "ground_state": {"method": "r²SCAN", "program": "dft", "energy_above_hull_meV_per_atom": 89, "magnetic_order": "none"}, "notes_on_the_results": {"notes": ["Without the coupling, neither edge is a threefold level that lies clear of the other bands, so no split-off energy is given.", "The remaining notes are on the crystal's structure and ground state.", "In r²SCAN, a gap as narrow as this crystal's is often half the real one, or less."]}, "run_times": {"this_property": ["r²SCAN+SOC single point with band energies (5 atoms, 200 k-points, with a search for the band edges over many further k-points): 8 s on 16 vCPUs (AMD EPYC)."]}}